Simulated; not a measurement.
{"formula": "Na6PbO5", "space_group": "I4mm", "property": "Bader charges", "method": {"name": "r²SCAN, with Bader's analysis of the density", "program": "our DFT code", "known_error": "In our tests on over 100 crystals, our DFT code's and VASP's mean charges of an element differed by 0.01 e in the median, and by about 0.3 e at most, in perchlorates, where our DFT code's match a calculation with all the electrons."}, "notes": ["A Bader charge is not an oxidation state: in a salt it's usually smaller, and in an alloy it also counts how the atoms share the space.", "Our own script averages the atoms' charges, and gives any maximum of the density on a bond between two like atoms of a non-metal or metalloid to those atoms.", "The values leave out spin–orbit coupling.", "The remaining notes are on the crystal's structure and ground state.", "The gap in r²SCAN is typically 20 to 30% too narrow, by our tests."], "structure": {"cell": {"a": 7.71, "c": 5.522}, "sites": [["Na", "4b", 0, 0.5, 0], ["Na", "8c", 0.1986, 0.1986, 0.098], ["Pb", "2a", 0, 0, 0.6578], ["O", "2a", 0, 0, 0.2748], ["O", "8d", 0.2725, 0, 0.7603]], "relaxed_in": "r²SCAN", "starting_structure": "a calculated one from the Materials Project"}, "values": {"mean_charges_e": {"Na": 0.84, "Pb": 1.92, "O": -1.4}, "mean_basin_volumes_Å3": {"Na": 8.8, "Pb": 16.5, "O": 19.0}}, "ground_state": {"method": "r²SCAN", "program": "our DFT code", "energy_above_hull_meV_per_atom": 0, "magnetic_order": "none"}, "run_times": {"this_property": ["Our DFT code, r²SCAN single point with Bader charges (12 atoms, 256 k-points): 15 s on 4 vCPUs (AMD EPYC)."]}}